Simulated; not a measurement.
{"formula": "Ag5AuSe3", "space_group": "P-1", "property": "orbital make-up of the electronic states", "method": {"name": "r²SCAN, with Löwdin's projections of the states", "program": "our DFT code", "known_error": "In our tests on 61 crystals, our DFT code and VASP agreed within 0.05 eV on a centre and 1 point on a share nine times in ten, but another choice of orbitals often changes a share by 10 to 60% of itself, and typically moves a centre by 0.1 eV, or by 0.3 for an early metal's d and 0.7 for a metal's p."}, "notes": ["Our DFT code projects the states on free atoms' orbitals, made orthogonal by Löwdin's method, and our own script averages over energy, so counts and shares are approximate.", "A shell's centre is the mean energy of the middle 80% of its filled states, over all its element's atoms, and its marks are the means around their 10% and 90% points. Its count includes its share of the bonds, so a formally empty shell has one too.", "Energies are from the Fermi level, and states are counted down to −12 eV, or −17 for Se 4p. A shell may have gaps between its marks, so its centre is a mean and needn't be a level. Weight in a distant band can pull a mark far out, and the centre too.", "Densities of states are of both spins, and are converged to about 5%, except beside narrow peaks and in dips. Those at the Fermi level are averaged over about 0.1 eV, so beside a steep edge they take in its tail.", "The rest of the states lies in shells that aren't named, such as most elements' outer s, or in no orbital, as between the atoms. Most metals' empty p shells aren't projected on, so their neighbours' counts and shares take in part of that weight.", "These states are calculated without spin–orbit coupling, which would split Au 5d and Se 4p.", "The remaining notes are on the crystal's structure and ground state.", "r²SCAN puts Cu's and Ag's filled d levels too high, so such a compound's gap is typically 0.6 to 1.1 eV too narrow, and can close."], "structure": {"cell": {"a": 6.141, "b": 7.908, "c": 9.223, "alpha": 108.57, "beta": 94.65, "gamma": 109.69}, "sites": [["Ag", "2i", 0.0466, 0.6114, 0.397], ["Ag", "2i", 0.0673, 0.6538, 0.9392], ["Ag", "2i", 0.2453, 0.9677, 0.2532], ["Ag", "2i", 0.3916, 0.3204, 0.5318], ["Ag", "2i", 0.3894, 0.2966, 0.005], ["Au", "2i", 0.1103, 0.8594, 0.7098], ["Se", "1a", 0, 0, 0], ["Se", "1b", 0, 0, 0.5], ["Se", "2i", 0.3463, 0.6562, 0.1999], ["Se", "2i", 0.3851, 0.6818, 0.712]], "relaxed_in": "r²SCAN", "starting_structure": "a calculated one from the Alexandria database"}, "values": {"filled_shells": {"Ag 4d": {"electrons_per_atom": 9.9, "centre_eV": -4.17, "lower_mark_eV": -5.4, "upper_mark_eV": -2.8}, "Au 5d": {"electrons_per_atom": 9.7, "centre_eV": -4.0, "lower_mark_eV": -5.7, "upper_mark_eV": -2.3}, "Se 4p": {"electrons_per_atom": 4.8, "centre_eV": -3.51, "lower_mark_eV": -6.0, "upper_mark_eV": -0.8}}, "states_at_the_fermi_level_per_eV_per_atom": 0.033, "mean_states_per_eV_per_atom_in_ranges_from_the_fermi_level": {"−1.5 to 0 eV": 0.46, "−0.3 to 0 eV": 0.084, "0 to 0.3 eV": 0.06, "0 to 1.5 eV": 0.14}, "shares_at_the_fermi_level_percent": {"Se 4p": 62, "Ag 4d": 16, "Au 5d": 8, "the rest": 14}, "states_at_the_fermi_level_per_eV_per_atom_of_its_element": {"Ag 4d": 0.009, "Au 5d": 0.025, "Se 4p": 0.061}}, "ground_state": {"method": "r²SCAN", "program": "our DFT code", "energy_above_hull_meV_per_atom": 99, "magnetic_order": "none"}, "notes_on_the_results": {"notes": ["Within 1.5 eV of the Fermi level the density of states, per eV and atom and averaged over about 0.1 eV, is highest (0.69) at −1.30 eV. Within 1.5 eV of the Fermi level it is lowest (0.030) at +0.05 eV."]}, "run_times": {"this_property": ["Our DFT code, r²SCAN single point with density of states (18 atoms, 100 k-points, 960-point k-mesh for the density of states): 4.2 min on 16 vCPUs (Intel Xeon)."]}}